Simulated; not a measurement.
{"formula": "KP7", "space_group": "Pbcm", "property": "electric field gradients and quadrupole couplings", "method": {"name": "r²SCAN+rVV10", "program": "dft", "known_error": "In our tests on 74 crystals, 83 quadrupole couplings of various elements lay typically 10% from the measured ones, and within 25% four times in five, though small ones can be far off."}, "notes": ["The gradients are for atoms at rest. Vzz is the tensor's principal value of largest size. A coupling is the size of eQVzz/h, for the isotope's tabulated quadrupole moment Q (Stone, IAEA, INDC(NDS)-0833, 2021). A site's number counts its element's sites in the structure's order.", "The remaining notes are on the crystal's structure and ground state.", "The gap in r²SCAN+rVV10 is typically 20 to 30% too narrow, by our tests."], "caution": "Some of these results are doubtful; see the notes after them.", "structure": {"cell": {"a": 8.653, "b": 9.086, "c": 9.662}, "sites": [["K", "4c", 0.2004, 0.25, 0], ["P", "4d", 0.0748, 0.6925, 0.25], ["P", "4d", 0.2425, 0.5195, 0.25], ["P", "4d", 0.4494, 0.6516, 0.25], ["P", "8e", 0.1688, 0.6127, 0.6344], ["P", "8e", 0.4099, 0.6779, 0.5915]], "relaxed_in": "r²SCAN+rVV10", "starting_structure": "a guess, made by putting other elements into another crystal's structure, and relaxing or resizing it with learned potentials"}, "values": {"sites": {"K": {"Vzz_1e21_V_per_m2": -1.34, "asymmetry": 0.01, "Vzz_axis": "towards a neighbouring P", "isotope": "39K", "quadrupole_coupling_size_MHz": 1.95, "highest_NQR_line_MHz": 0.974}, "P1": {"Vzz_1e21_V_per_m2": -8.67, "asymmetry": 0.49}, "P2": {"Vzz_1e21_V_per_m2": 11.3, "asymmetry": 0.83}, "P3": {"Vzz_1e21_V_per_m2": -8.65, "asymmetry": 0.09}, "P4": {"Vzz_1e21_V_per_m2": -6.57, "asymmetry": 0.93}, "P5": {"Vzz_1e21_V_per_m2": -9.56, "asymmetry": 0.18}}}, "ground_state": {"method": "r²SCAN+rVV10", "program": "dft", "energy_above_hull_meV_per_atom": 13, "magnetic_order": "none"}, "notes_on_the_results": {"notes": ["Among the atoms of K, Vzz lies along 2 different directions.", "Where the asymmetry is near 1, Vzz's sign and axis say little.", "The remaining notes are on the crystal's structure and ground state.", "Another structure of this formula, one built by analogy in space group P1, is large and not calculated here, and lies about 9 meV per atom below the crystal by learned potentials' estimate. The estimate rests on a structure that a learned potential relaxed, and DFT didn't."]}, "run_times": {"this_property": ["r²SCAN+rVV10 single point with electric field gradients (32 atoms, 54 k-points): 18 s on 16 vCPUs (Intel Xeon)."]}}